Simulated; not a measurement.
{"film": "Co", "face": "Co(0001)", "precursor": "Co2(CO)8", "co_reactants": ["HCHO"], "about": "A calculated cycle of thermal atomic layer deposition (ALD), in growth on one face of the film itself, so it says nothing of nucleation on another material. Its values are calculated, and use a measurement only where they say so. The precursor and the process may never have been tried, and volatility wasn't calculated. * marks an adsorbed species, (g) a gas and (s) a solid. Formulas show which atoms are joined, and no multiple bonds.", "caveat": "In rev-vdW-DF2's tests of this slab with Cl, CO and an adatom, a finer k-mesh than the energies' moved an energy of adsorption by up to 0.02 eV (1.2%), a wider cell (where the site was the same) by 0.01 eV (0.7%), and more held layers by 0.02 eV (0.9%), where the percentages are of those energies' mean size. r²SCAN+rVV10 makes the clean slab a stronger magnet than rev-vdW-DF2 does (1.80 μB an atom against 1.67), and can stand apart on it: counted from CH₄ and H₂, it puts a C atom 0.67 eV higher, against at most 0.13 on the pure metals without spin.", "series": ["Thermal ALD on Co(0001) with HCHO, in which the metal's precursor changes", "Thermal ALD on Co(0001) from Co2(CO)8, in which the co-reactant changes", "Thermal ALD from Co2(CO)8 and HCHO, in which the film or its face changes"], "conditions": "Co2(CO)8 at 10 Pa for 2 s, then HCHO at 100 Pa for 10 s, each followed by 5 s in vacuum. Single Co(CO)4 units are in equilibrium with larger molecules, which are taken to land as such units with no barrier.", "method": {"slab": "The slab was cut from the crystal at rev-vdW-DF2's lattice (a = 2.478, c = 4.003 Å), and is 6.0 Å thick, with its lowest 50% of atoms held. It's a magnet in rev-vdW-DF2, with up to 1.7 μB on an atom, and the learned potentials that proposed its structures take no spin.", "dft": "Plane-wave PAW DFT in our DFT code. Each adsorbed fragment and each step was calculated alone on a slab about 11 to 14 Å wide. Learned potentials proposed poses and paths, and rev-vdW-DF2 gave the structures and the adsorbates' harmonic vibrations. r²SCAN+rVV10, optB88-vdW and RPBE are single points on those. optB88-vdW is close kin to rev-vdW-DF2, so their agreement shows little. RPBE has no dispersion, and can leave a molecule unbound on those structures, which acts as a false barrier to its landing, so its kinetics means little for bulky precursors.", "network": "The steps were listed by rule: the loss of each ligand, the scissions of small fragments, chosen transfers of H and of ligands, and the ways to volatile products. A step outside that list may be faster. A metal complex or silane that any of our cycles doses is taken only in the pose in which it lands, even where a step makes it on the face. Some have a form that is lower by 0.2 to about 2 eV, so such a step can be far too slow. No step here joins C* to C2*, which can matter. ", "rates": "Harmonic transition-state theory, on the adsorbates' own modes less a saddle's lowest, with those under 50 cm⁻¹ raised to that, and ideal gases with their full entropy. There's no tunnelling, and equivalent paths count once. Diffusion and a molecule's landing in its adsorbed state are assumed to have no barrier. An atom joins or leaves a solid, with no barrier, as a bare adatom. On a flat face a lone one usually lies well above the solid, so the last ligand may leave more easily at a real step or island. A metal atom can also do so with one of the face's O, as at a kink, and in a further run with one halogen. Either can give etching, which may or may not be real. Where DFT's layers of a compound film's own elements, or of Al or Zn, gather into islands, atoms also pass straight between those and the solids, which can speed etching as well as growth, though a step's values are a lone adatom's. Other atoms first have to leave theirs.", "simulation": "Our own mean-field rate equations, with 15 sites a nm² and nothing fitted to measurements, ran from the clean face for up to 100 cycles. Residues can go on building up for thousands, so even a growth that isn't marked as still changing may later fall, or stop. By-products never return, one with a metal, Si or B but no C or H leaves no faster than its vapour pressure in that functional allows (where it isn't also a reactant, and the calculated solids and 100 Pa of O2 can make it up; RPBE's is often many powers of ten above the others', and can give false etching), and the face keeps its structure. In a cycle, residues stay on top and block the face, and a solid that their chemical potentials favour is only noted. The precursor was also run by itself, on the steps that all its cycles on this face share, and once more with its metal's carbides, nitrides, oxides and phosphides free to grow and one atomic layer of the film within reach. Any carbon of its own can also become graphite, with no barrier, in a third such run, and in no other. In those three its own O, and its N except on a nitride, are crowded as its other fragments are. No other solid has a surface of its own, so the model can miss the growth of an oxide that ends a real window. The cycles ended sooner only where they repeated exactly, or were very slow to integrate. Any others are marked as still changing if their deposit varied by over 5% plus 0.005 atoms a nm² in the last 30, unless they swing. A swing's mean can depend on the time steps. Bare foreign adatoms that are under 1e-20 a site name no solid, unless the face also holds islands of them, or bare carbon chains.", "crowding": "A fragment's binding weakens as in DFT's layers of it, or of one with the same two or more atoms other than H, and steeply beyond the densest, which a small cell can make too sharp for a large ligand. Any other, and NH3, is raised by the layer's spreading pressure times its van der Waals footprint, and if it's volatile by at most its binding. Any attraction in DFT's layers is left out, unless single atoms gather into islands. A gas with a calculated vapour pressure counts as volatile above 1e-4 Pa, a sharp switch that can itself start or stop the growth. Only this cycle's own layers lend their curves, so another cycle on this face may crowd the same fragment differently. A molecule that may lie on top of the layer takes almost no room, so one that evaporates slowly can pile up past a layer. A metal complex's saddle is raised as its reactants are, and any other by the mean of its two sides. There are no hydrogen bonds between unlike species, so NH3 and H2O are hindered too much. In 5678 of our rev-vdW-DF2 calculations of a fragment or a saddle in a layer of another, made after this rule was chosen, the mean rise was 0.52 eV, and 0.80 eV by this rule, whose mean error was 0.50 eV (77% of the rises' mean size). 40% of those layers were of O, CO, Cl or F, and 75% on pure metals. A full layer can jam, since a step's products need their whole size in it, which can give a false lack of growth. Growth can be very sensitive to those sizes: making one residue 7% smaller cut one cycle's a hundredfold, and giving fragments that differ only in H their own sizes, in place of one, moved some onsets by over 200 K, in several functionals alike. The model also assumes that H crowds only H, that bare metal atoms crowd only each other, that a co-reactant's own O, N, halogen, Si, B, Al or Zn species crowd only each other (but for O beside a halide or oxide precursor), and that all the rest crowd each other. In DFT's layers those groups do crowd each other. The assumption stands in for a real layer's defects and for reactions on top of it, so the groups' amounts can add up to more than a real face holds. One further run has a single group."}, "checks_against_measurements": ["This model missed our pass mark against published processes (70% of each outcome right, and temperatures within 50 K, better than guessing their median and 75% in order). So did an earlier version, whose cases guided its changes. It ran at its own doses, on flat faces, and is fitted to no case, but wasn't built blind to any. Growth counted, self-limited or not, at any temperature that the paper tried, unless one foreign solid stayed favoured. The figures are rev-vdW-DF2's. Its new cases are too few for a pass. Of 6 processes that grew the metal, it grew it in 3, but all of those are just old cases with one more dose. In 6 that grew an oxide or a nitride, it grew no metal, but nothing else either. For 7 precursors, its temperatures of decomposition were a mean 219 K from the published ones (42% of the absolute temperature; +162 K with its sign), or 120 K (23%; +40 K) if their carbon can become graphite, against 85 K for guessing their median. Many of the published ones are only upper bounds, and one is disputed. On the old cases, which are no test of the changes, it grew the metal in 19 of the 24 that did (RPBE in 4, and rev-vdW-DF2 in 2 if every adsorbate crowds every other), and wrongly in 3 of the 11 that didn't. It was off by 78 K (16%; +58 K) in 18 lowest reported temperatures of growth, against 47 K for guessing, and by 267 K (50%; +255 K) in 8 of decomposition, or 126 K (24%; +37 K) with graphite, against 86 K. Temperatures outside 50 to 650 °C count as those ends, and without graphite 9 of the 15 precursors didn't decompose below 650 °C. Most of the processes that grew the metal burn the ligands of Ru, Rh or Ir, and none confirms the model's growth from a chloride, or of a silicide or an aluminide.", "The model also missed our pass mark on published processes for Co, Cu, Ni, Pt, W and four nitrides, with no silicide or aluminide among them. They were listed beforehand, but the model was then changed after runs on closely related cycles, and a few weren't calculated. In rev-vdW-DF2 it grew the metal in 13 of 15 that did (7 if every adsorbate crowds every other, and 4 in RPBE), though two of those were only a Cu precursor's own decomposition. The count stayed at 13 until more of nitrogen's steps were added, which made it 14, but that came after these results had been seen, so the gain is no test. It grew the metal in just 2 of 12 more that had been set aside as poorer tests. It grew a conducting nitride in 2 of 10 that did, and only from 450 °C. Of 28 that gave an oxide, another nitride or nothing, it wrongly grew the conductor in 11 (4 with that crowding), and nothing in 14. With O₂ or O₃ as the only co-reactant, all 12 processes of Co, Cu, Ni and W really gave oxides, but it gave the metal in 7. It was off by a mean 122 K (23% of the absolute temperature; +89 K with its sign) in 11 lowest reported temperatures of growth, most of all on the nitrides, against 79 K for guessing their median. In 11 temperatures of decomposition, many only bounds and none on Cu or Ni, it was off by 264 K (51%; +264 K), or 135 K (26%; +84 K) with graphite, against 66 K. Those figures count as 650 °C the 2 that didn't grow below that, and the 7 that didn't decompose (1 with graphite).", "Against the tabulated enthalpies of 26 whole reactions of 12 precursors (halides, carbonyls and RuO₄), for each molecule of precursor, the mean absolute error was 1.57 eV (47% of the mean size) in rev-vdW-DF2, 1.59 (47%) in r²SCAN+rVV10, 1.94 (57%) in optB88-vdW and 1.76 (52%) in RPBE. Every one was too far uphill in every method, so the methods' spread doesn't show this error. VASP repeated three of them in all but RPBE, and was a further 0.05 to 0.36 eV uphill (2% to 13% of the error). In rev-vdW-DF2, 93 differences between them of over 0.3 eV (5.1 on average) were 15% off, and 95% had the right sign. So rev-vdW-DF2 missed our pass mark (0.5 eV and 15%). For 3 that burn two precursors' ligands, the mean absolute error was 5.53 eV (8.9% of the mean size) in rev-vdW-DF2, 4.46 (7.1%) in r²SCAN+rVV10, 5.67 (9.1%) in optB88-vdW and 4.88 (7.8%) in RPBE. So rev-vdW-DF2 missed our pass mark (the same).", "Against 15 barriers of small molecules on Ru, Rh, Ir and NiAl, derived from measurements (three are those of functionals that match molecular beams, one of them RPBE), the mean absolute error was 0.41 eV (46% of the mean size) in rev-vdW-DF2, 0.50 (55%) in r²SCAN+rVV10, 0.35 (39%) in optB88-vdW and 0.16 (18%) in RPBE. On average rev-vdW-DF2 put the 7 from the gas 0.56 eV (77%) too low, the 5 splittings on the surface 0.29 eV (31%) too low and the 3 recombinations 0.28 eV (22%) too high. In rev-vdW-DF2, 29 differences between them of over 0.2 eV (0.87 on average) were 58% off, and 86% had the right sign. So rev-vdW-DF2 missed our pass mark (0.2 eV and 25%, with differences under 50% off and 85% right in sign). RPBE met it. Trends between faces are barely tested. No measured case had a halogen, a precursor or a large ligand, or was on Mo or a silicide.", "Against 9 binding energies of H, O and small molecules on Ru, Rh and Ir, derived from measurements, the mean absolute error was 0.33 eV (29% of the mean size) in rev-vdW-DF2, 0.49 (43%) in r²SCAN+rVV10, 0.33 (29%) in optB88-vdW and 0.29 (25%) in RPBE. In rev-vdW-DF2, all of them were too strong. RPBE's error is mostly that of NH₃ and two alkanes, which it binds too weakly or not at all. In rev-vdW-DF2, 7 differences between them of over 0.2 eV (0.61 on average) were 25% off, and 100% had the right sign. So rev-vdW-DF2 missed our pass mark (0.2 eV and 25%, with differences under 50% off and 85% right in sign). Trends between faces are barely tested. No measured case had a halogen, a precursor or a large ligand, or was on Mo or a compound."], "this_network": {"fragments": 37, "steps": {"with a saddle": 55, "with no saddle on their lowest proposed path": 2, "with an estimated top": 1}, "layers": 10}, "how_steps_are_given": "Each functional's list is the reaction energy and the barrier (electronic, in eV), and log10 of the rate constant per second at 200, 300 and 400 °C. All are for the bare face, and count from reactants that lie apart, so crowding changes them. A rate is the constant times each reactant's coverage, and a landing's is for one site at its dose's pressure. The bonds and the prefactor are rev-vdW-DF2's, and the prefactor goes with the electronic barrier at 300 °C. The lists of fastest steps rank only scissions, chosen transfers and desorption, and not additions or most other reverse steps, which may be faster.", "cycle": {"simulation": "rev-vdW-DF2's at 50 °C", "outcome": "unlimited growth, with solid C favoured", "its last cycle's balance for each Co atom, to two figures, without traces but with side reactions, which an endless supply of gas can make huge": "0.5 Co2(CO)8(g) + 340 HCHO(g) → Co(s) + 350 CO(g) + 340 H2(g)", "route": "One closed route along that cycle's net flows, for one unit of Co. Others run beside it, so its net reaction needn't be the balance. On balance this route takes up no HCHO.", "net": {"reaction": "1/2 Co2(CO)8(g) → Co(s) + 4 CO(g)", "electronic energy, and free energy at 200, 300 and 400 °C with each gas at 1 bar, in eV": {"rev-vdW-DF2": [3.22, 0.56, 0.05, -0.44], "r²SCAN+rVV10": [3.19, 0.53, 0.03, -0.47], "optB88-vdW": [3.13, 0.47, -0.04, -0.53], "RPBE": [2.66, 0.0, -0.51, -1.01]}, "agreement": "The functionals disagree on the sign at 300 °C, where they differ by up to 0.56 eV, or 356% of its mean size.", "by_other_methods": {"about": "Enthalpy at 298 K, partly from measurement. The gases and the solid's free atoms are in each method, in Gaussians, with rev-vdW-DF2's vibrations. The atoms condense by their elements' measured enthalpies of sublimation (CRC Handbook, 2000), and a compound forms from its elements in rev-vdW-DF2. It has no spin–orbit coupling, whose lowering of a heavy atom would put deposition further downhill. No rate or simulation uses it. Against the tabulated enthalpies of 12 reductions of gaseous halides and oxides by H₂, the mean absolute error was 0.46 eV (20% of the mean size) in ωB97M-V, 0.55 (23%) in ωB97M(2) and 0.35 (15%) in CCSD(T). So ωB97M-V missed our pass mark (0.5 eV and 15%). On the 26 reactions by which the slabs' methods were checked, the mean absolute error was 0.72 eV (21% of the mean size) in ωB97M-V, 0.85 (25%) in ωB97M(2) and 0.32 (9.4%) in CCSD(T). On the 3 that burn ligands, the mean absolute error was 1.68 eV (2.7% of the mean size) in ωB97M-V, 1.68 (2.7%) in ωB97M(2) and 0.32 (2.1%) in CCSD(T) (on the 1 that gave a value). No scored case had Rh or Ir. The double hybrid ωB97M(2) can break down on Ni and Co complexes: it gives 4.0 eV for Ni(CO)4 → Ni + 4 CO, over twice CCSD(T)'s 1.9. No scored case had Co.", "enthalpy_at_25_°C_eV": {"ωB97M-V": 0.33, "ωB97M(2)": 4.22}}}, "doses": [{"dose": "Co2(CO)8", "sum": "1/2 Co2(CO)8(g) → Co(s) + 4 CO*", "steps": [{"step": "Co2(CO)8(g) → 2 Co(CO)4*", "times": "1/2", "rev-vdW-DF2": [-5.56, 0.0, 3.6, 2.5, 0.4], "r²SCAN+rVV10": [-5.48, 0.0, 2.9, 0.5, -1.3], "optB88-vdW": [-5.08, 0.0, 3.5, 2.0, -0.1], "RPBE": [-1.24, 0.0, -2.9, -4.4, -5.5]}, {"step": "Co(CO)4* → Co(CO)3* + CO*", "note": "In DFT further bonds parted beyond its top.", "rev-vdW-DF2": [-0.08, 10.7, 11.2, 11.5], "r²SCAN+rVV10": [-0.14, 0.13, 11.9, 12.2, 12.3], "optB88-vdW": [-0.14, 0.21, 11.0, 11.4, 11.7], "RPBE": [-0.46, 0.06, 12.6, 12.8, 12.9], "bonds_at_the_saddle": "Co–O 2.48 Å", "log10_prefactor": 13.3}, {"step": "Co(CO)3* → Co(CO)2* + CO*", "rev-vdW-DF2": [-0.14, 0.1, 11.4, 11.6, 11.7], "r²SCAN+rVV10": [0.16, 0.31, 9.2, 9.8, 10.2], "optB88-vdW": [-0.13, 0.18, 10.6, 10.9, 11.1], "RPBE": [-0.21, 0.3, 9.3, 9.9, 10.2], "bonds_at_the_saddle": "Co–O 2.38 Å", "log10_prefactor": 12.5}, {"step": "Co(CO)2* → Co(CO)* + CO*", "rev-vdW-DF2": [0.17, 0.28, 10.3, 10.8, 11.2], "r²SCAN+rVV10": [0.16, 0.21, 11.1, 11.4, 11.7], "optB88-vdW": [0.18, 0.29, 10.2, 10.7, 11.1], "RPBE": [0.16, 0.26, 10.4, 10.9, 11.3], "bonds_at_the_saddle": "Co–O 3.15 Å", "log10_prefactor": 13.2}, {"step": "Co(CO)* → Co* + CO*", "rev-vdW-DF2": [-0.07, 0.08, 11.8, 12.0, 12.1], "r²SCAN+rVV10": [-0.07, 0.04, 12.2, 12.3, 12.4], "optB88-vdW": [-0.1, 0.05, 12.1, 12.2, 12.3], "RPBE": [-0.18, 0.0, 13.0, 12.9, 12.9], "bonds_at_the_saddle": "Co–O 2.92 Å", "log10_prefactor": 12.7}, {"step": "Co* → Co(s)", "reaction_energy_eV": {"rev-vdW-DF2": -1.03, "r²SCAN+rVV10": -0.95, "optB88-vdW": -0.98, "RPBE": -0.94}}]}, {"dose": "HCHO", "sum": "4 CO* → 4 CO(g)", "steps": [{"step": "CO* → CO(g)", "times": "4", "rev-vdW-DF2": [1.79, 1.79, -2.8, 0.4, 2.6], "r²SCAN+rVV10": [1.69, 1.69, -1.8, 1.2, 3.3], "optB88-vdW": [1.71, 1.71, -2.0, 1.0, 3.2], "RPBE": [1.22, 1.22, 3.2, 5.3, 6.8], "log10_prefactor": 16.1}]}]}, "competing_reactions": {"fastest_steps_of_each_reactant_and_ligand": {"Co(CO)4*": [{"step": "Co(CO)4* → Co(CO)3* + CO*", "values": "as above"}, {"step": "Co(CO)4* → Co(CO)4(g)", "rev-vdW-DF2": [3.64, 3.64, -18.9, -12.1, -7.3], "r²SCAN+rVV10": [3.48, 3.48, -17.2, -10.7, -6.2], "optB88-vdW": [3.37, 3.37, -16.0, -9.7, -5.3], "RPBE": [1.08, 1.08, 8.4, 10.4, 11.8], "log10_prefactor": 19.9}], "HCHO*": [{"step": "HCHO* → HCO* + H*", "rev-vdW-DF2": [-0.28, 0.19, 12.0, 12.2, 12.3], "r²SCAN+rVV10": [-0.18, 0.27, 11.2, 11.5, 11.8], "optB88-vdW": [-0.26, 0.23, 11.6, 11.9, 12.1], "RPBE": [0.23, 11.6, 11.9, 12.1], "bonds_at_the_saddle": "C–H 1.54 Å", "log10_prefactor": 13.9}, {"step": "HCHO* → HCHO(g)", "rev-vdW-DF2": [1.11, 1.11, 5.7, 7.7, 9.0], "r²SCAN+rVV10": [1.34, 1.34, 3.2, 5.6, 7.3], "optB88-vdW": [1.03, 1.03, 6.6, 8.4, 9.6], "RPBE": [0.25, 0.25, 13.0, 13.1, 13.1], "log10_prefactor": 17.4}, {"step": "HCHO* → CH2* + O*", "rev-vdW-DF2": [-0.72, 0.66, 6.4, 7.5, 8.4], "r²SCAN+rVV10": [-0.55, 0.71, 5.8, 7.1, 8.0], "optB88-vdW": [-0.73, 0.66, 6.4, 7.5, 8.4], "RPBE": [-0.59, 0.75, 5.4, 6.7, 7.7], "bonds_at_the_saddle": "C–O 1.81 Å", "log10_prefactor": 13.3}], "CO*": [{"step": "CO* → CO(g)", "values": "as above"}, {"step": "CO* → C* + O*", "rev-vdW-DF2": [0.54, 2.28, -11.9, -7.7, -4.8], "r²SCAN+rVV10": [0.79, 2.39, -13.0, -8.7, -5.6], "optB88-vdW": [0.55, 2.31, -12.1, -7.9, -5.0], "RPBE": [0.97, 2.62, -15.5, -10.7, -7.3], "bonds_at_the_saddle": "C–O 1.80 Å", "log10_prefactor": 12.4}]}, "the_precursor_alone": {"about": "One dose and purge of the precursor on the clean face at 400 °C, in rev-vdW-DF2's simulation.", "gases_given_off_less_taken_up_per_nm2": {"CO(g)": 620000, "Co(CO)4(g)": -160000, "Co2(CO)8(g)": -81}, "left_on_each_nm2": {}, "one_of_its_routes": "Co(CO)4(g) → Co(s) + 4 CO(g)", "steps": [{"step": "Co(CO)4(g) → Co(CO)4*", "rev-vdW-DF2": [-3.64, 0.0, 2.8, 3.7, 3.7], "r²SCAN+rVV10": [-3.48, 0.0, 3.7, 3.7, 3.7], "optB88-vdW": [-3.37, 0.0, 3.1, 3.7, 3.7], "RPBE": [-1.08, 0.0, 3.8, 3.7, 3.7]}, {"step": "Co(CO)4* → Co(CO)3* + CO*", "values": "as above"}, {"step": "Co(CO)3* → Co(CO)2* + CO*", "values": "as above"}, {"step": "Co(CO)2* → Co(CO)* + CO*", "values": "as above"}, {"step": "Co(CO)* → Co* + CO*", "values": "as above"}, {"step": "CO* → CO(g)", "times": "4", "values": "as above"}, {"step": "Co* → Co(s)", "values": "as above"}]}, "by_thermodynamics": {"about": "Each reactant's most favourable overall reaction by itself or with the film, whatever its rate, among the calculated solids and this network's gases, by rev-vdW-DF2's free energy at 300 °C.", "Co2(CO)8": {"reaction": "Co(CO)4(g) → Co(s) + 2 C(s) + 2 CO2(g)", "electronic energy, and free energy at 200, 300 and 400 °C with each gas at 1 bar, in eV": {"rev-vdW-DF2": [-2.71, -2.78, -2.8, -2.82], "r²SCAN+rVV10": [-2.86, -2.93, -2.95, -2.97], "optB88-vdW": [-2.55, -2.62, -2.65, -2.67], "RPBE": [-2.08, -2.15, -2.17, -2.19]}, "agreement": "The functionals agree on the sign at 300 °C, where they differ by up to 0.78 eV, or 30% of its mean size."}, "HCHO": {"reaction": "HCHO(g) → 1/2 CO2(g) + 1/2 CH4(g)", "electronic energy, and free energy at 200, 300 and 400 °C with each gas at 1 bar, in eV": {"rev-vdW-DF2": [-1.35, -1.21, -1.19, -1.17], "r²SCAN+rVV10": [-1.45, -1.31, -1.29, -1.28], "optB88-vdW": [-1.33, -1.19, -1.17, -1.15], "RPBE": [-1.36, -1.22, -1.21, -1.19]}, "agreement": "The functionals agree on the sign at 300 °C, where they differ by up to 0.12 eV, or 10% of its mean size."}}, "decomposition_in_the_gas": {"method": "Single points in Gaussian bases in our DFT code, on PBE0-D3(BJ) structures, for the single steps that a search with the learned potential OrbMol-v2 found likeliest. Saddles have transition-state theory's rates, and bonds that break without one a ceiling, from rejoining at every collision. The rates are for 10 Pa of the vapour in 100 Pa of N2, and are forward ones alone, so less is lost where the products rejoin. Surfaces, chains and routes of several steps aren't counted, and can be far faster. Against 5 measured rates of silanes' and aluminium alkyls' eliminations at high pressure, the rates were off by a mean factor of 18.1 in ωB97M-V, 19.8 in PBE0-D3(BJ) and 86.0 in r²SCAN-D4. As free-energy barriers, in ωB97M-V, 8 differences between them of over 0.2 eV (0.68 on average) were 29% off, and 100% had the right sign. So ωB97M-V missed our pass mark (tenfold, with differences under 50% off and 85% right in sign). No transition metal's rate was checked, nor the slowing at low pressure. These rates aren't in the simulation.", "Co2(CO)8": {"fastest_at_400_°C": "Co(CO)4 → Co(CO)3 + CO", "doubts": ["Some of these results are doubtful; see the notes after them."], "log10 of a ceiling on the calculated channels' forward rate per second at 200, 300 and 400 °C": {"ωB97M-V": [3.9, 5.0, 5.7], "PBE0-D3(BJ)": [2.6, 4.2, 5.1], "r²SCAN-D4": [4.0, 2.8, 4.0], "ωB97M(2)": [-4.2, -0.1, 2.8], "CCSD(T)": [4.8, 3.4, 4.5]}, "note": "The rate also counts the bridged molecule's own channels, which fade as it splits, so it can fall with temperature.", "notes_on_the_results": {"doubts": ["ωB97M-V's energy of Co(CO)4 → Co(CO)3 + CO is 36 kJ/mol below CCSD(T)'s 147 (both electronic), so the main value is unsure.", "The energy of Co(CO)4 → Co(CO)3 + CO by ωB97M(2) lies 40 kJ/mol outside the other functionals' 111 to 160 (all electronic). Either side may be wrong."]}}, "HCHO": {"fastest_at_400_°C": "HCHO → CO + H2", "log10 of the calculated channels' forward rate per second at 200, 300 and 400 °C": {"ωB97M-V": [-27.2, -20.6, -16.0], "PBE0-D3(BJ)": [-26.6, -20.1, -15.5], "r²SCAN-D4": [-25.1, -18.9, -14.5], "ωB97M(2)": [-28.1, -21.3, -16.5], "CCSD(T)": [-27.1, -20.5, -15.9]}}}}, "simulated_growth": {"about": "Simulated every 25 °C. Growth is the metal's atoms a nm² in the last cycle, and counts from 0.15. It's unlimited, as in chemical vapour deposition, if it's over 30 or if a dose of the precursor by itself still deposits over a quarter as much after 200 to 1,900 s of it, on the shared steps, which lack any traps or routes that this cycle's add. That deposit may then still be changing, by tenfold or more. What one reactant deposits otherwise is named at about that share, and etching is a net loss of the metal. Such rates assume an endless supply of gas. Self-limited growth needn't be saturated, since the cycle may clear the residues that stop a reactant by itself. A window is where growth is self-limited, the metal's share of the deposit is within 9 at.% of the film's, the precursor doesn't go on depositing with its residues, and no foreign solid is named. One is named only if it's favoured at the end of every dose (in unlimited growth, of the precursor's), among the elements and the incomplete set of compounds, nearly all binary, that were calculated. The face also has to hold over one atom a nm² of each of its foreign elements, even if only in whole ligands, so a solid may be favoured within a window too. Of several, the one that gains most for each of its atoms is named, though another may be more stable. All four functionals put every checked deposition from a halide, a carbonyl or RuO4 too far uphill, by about half of its enthalpy's mean size, so a lack of growth, or etching, may be false even where they agree.", "doubt": "With no Hubbard U, rev-vdW-DF2 forms CoO from its elements with a static energy of -1.58 eV, 32% less in size than r²SCAN+rVV10's -2.33, so it may miss an oxide. The precursor's carbon has no sink in the model's main runs, so any that stays shuts the face, and limits the growth by assumption. A lack of deposition by the precursor alone, or a window's upper end, is therefore no sign that it's stable. In the other limit, if its carbon can also become graphite with no barrier, which may be too easy, the precursor alone first goes on depositing at 50 °C in rev-vdW-DF2. Only bare C atoms and chains become graphite, so any other fragments can jam the face, and delay that by over 100 K. Near or below the simulated amounts of C*, DFT's layers rebuild the face or react, so their saturation is unsure, and a real face may go on reacting.", "rev-vdW-DF2": {"outcomes": {"50 to 650 °C": "unlimited growth, with solid C favoured"}, "°C": [100, 150, 200, 250, 300, 350, 400], "Co in a cycle": [24, 100, 550, 8600, 38000, 160000, 160000], "Co from the precursor alone, with no sink for its carbon": [28, 1100, 19000, 160000, 170000, 160000, 160000], "Co from the precursor alone, if its residues can form solids, and its carbon graphite, with no barrier": [28, 1100, 19000, 160000, 170000, 160000, 160000], "still_changing_in_the_last_cycle": "125 °C", "C left in broken ligands by its first dose": [0, 0, 0, 0, 0, 0, 0]}, "r²SCAN+rVV10": {"outcomes": {"50 °C": "unlimited growth, with solid C favoured", "75 °C": "no growth of Co, with solid C favoured", "100 to 650 °C": "unlimited growth, with solid C favoured"}, "°C": [100, 150, 200, 250, 300, 350, 400], "Co in a cycle": [0.61, 190, 7500, 75000, 140000, 150000, 160000], "Co from the precursor alone, with no sink for its carbon": [72, 2600, 39000, 170000, 170000, 160000, 160000], "Co from the precursor alone, if its residues can form solids, and its carbon graphite, with no barrier": [72, 2600, 39000, 170000, 170000, 160000, 160000], "still_changing_in_the_last_cycle": "75 °C", "earlier_cycles_that_did_grow_where_the_last_doesn't,_if_ten_or_more": {"75 °C": 58}, "C left in broken ligands by its first dose": [0, 0, 0, 0, 0, 0, 0]}, "optB88-vdW": {"outcomes": {"50 to 650 °C": "unlimited growth, with solid C favoured"}, "°C": [100, 150, 200, 250, 300, 350, 400], "Co in a cycle": [73, 1400, 3700, 46000, 160000, 160000, 160000], "Co from the precursor alone, with no sink for its carbon": [90, 3000, 46000, 190000, 170000, 160000, 160000], "Co from the precursor alone, if its residues can form solids, and its carbon graphite, with no barrier": [90, 3000, 46000, 190000, 170000, 160000, 160000], "still_changing_in_the_last_cycle": "100 to 125 °C", "C left in broken ligands by its first dose": [0, 0, 0, 0, 0, 0, 0]}, "RPBE": {"outcomes": {"50 to 300 °C": "unlimited growth, with solid C favoured", "325 to 650 °C": "unlimited growth"}, "°C": [100, 150, 200, 250, 300, 350, 400], "Co in a cycle": [2300, 23000, 100000, 160000, 170000, 160000, 140000], "Co from the precursor alone, with no sink for its carbon": [2300, 23000, 110000, 160000, 170000, 160000, 140000], "Co from the precursor alone, if its residues can form solids, and its carbon graphite, with no barrier": [2300, 23000, 110000, 160000, 170000, 160000, 140000], "C left in broken ligands by its first dose": [0, 0, 0, 0, 0, 0, 0]}, "rev-vdW-DF2, if every adsorbate crowds every other": {"50 to 650 °C": "unlimited growth, with solid C favoured"}}, "one_simulated_cycle": {"about": "Cycle 100 of rev-vdW-DF2's simulation at 50 °C, on each nm². Only the largest amounts are given.", "doses": [{"dose": "Co2(CO)8", "gases_given_off_less_taken_up": {"CO(g)": 1.1, "H2(g)": 0.72, "Co2(CO)8(g)": -0.14}, "left_after_its_purge": {"CO*": 9.3, "H*": 2.9, "O*": 0.14, "C*": 0.092}}, {"dose": "HCHO", "gases_given_off_less_taken_up": {"HCHO(g)": -94, "CO(g)": 94, "H2(g)": 93}, "left_after_its_purge": {"CO*": 9.3, "H*": 4.3, "O*": 0.14, "C*": 0.09}}]}, "simulated_window_up_to_400_°C": {"rev-vdW-DF2": "none", "r²SCAN+rVV10": "none", "optB88-vdW": "none", "RPBE": "none", "agreement": "No functional has one.", "rev-vdW-DF2, if every adsorbate crowds every other": "none"}}